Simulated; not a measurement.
{"property": "formation energy and charge levels of a defect in a 2D semiconductor or insulator", "host": "monolayer WS₂ (2H) under 4% biaxial tension", "formula": "WS2", "defect": "an adatom of K", "symbol": "K_ad", "series": ["Adatoms on monolayer WS₂ under 4% biaxial tension, with what is put in changing", "K_ad in monolayer WS₂, with the biaxial strain changing"], "method": "Plane-wave PAW DFT in our DFT code, on a free-standing monolayer that repeats only in its plane, with no symmetry and no vibrations. r²SCAN+rVV10 made 68 rough relaxations in a cell of 48 sites at one k-point, from different sites, remade bonds, random moves and net spins, and from the lowest neutral shapes among 120 relaxations in a learned potential. The search had no starts from the learned potential PET-MAD. In 3,051 other cases its starts gave a neutral form over 0.1 eV (4% of a typical gap) below the other first starts' in 1.0%, and such a form of another defect in 2.4%. That test covered only neutral states. r²SCAN+rVV10 relaxed the lowest few at each charge in the main cell of 108 sites at Γ, and HSE06, which has no dispersion here, relaxed the lowest few of those, and each charge's shape at the next. r²SCAN+rVV10 also tried HSE06's lowest. rev-vdW-DF2 relaxed only r²SCAN+rVV10's lowest, or failing that HSE06's. Each of these three functionals has its own lattice, which is strained and held. Forces were brought under 0.025 eV/Å. The charges from −2 to +2 were tried. The screened hybrid is a single point on HSE06's structure. It is r²SCAN with a share of exact exchange that follows the sheet's calculated screening, from 6% at short range to 100% at long range. Spin–orbit coupling is only in the values that name it, which are single points with any moment along the normal. Each listed charge's lowest state in the main cell was tested by our DFT code's search for lower electronic states. A charged cell is corrected to a lone defect by our own form of the dielectric-slab correction (after Komsa and others, Phys. Rev. X 4, 031044), with r²SCAN+rVV10's static polarisabilities and the far atoms' potentials.", "lab_check_and_known_error": "This kind missed its lab check for levels, sites and ionisation energies, and passed it for the type of doping. The levels were measured by tunnelling in Mo and W dichalcogenides on substrates, while these sheets are free, and are themselves uncertain by 0.1 to 0.35 eV. With spin–orbit shifts added, HSE06's one-electron levels missed 21 measured depths by 0.30 eV on average (14% of the gap, against a mark of 10%), mostly by being shallower, and ordered 87% of clearly different pairs rightly. Its charge transition levels missed 12 by 0.29 eV (15%), the screened hybrid's by 0.27 (14%), and both ordered only 55% rightly. HSE06 had the measured type of doping in 24 of 26 cases, and the site, shape or spin in 10 of 14, some of them measured on thicker crystals, and two hosts' ionisation energies missed by 3% on average. Before doubtful measurements were set aside those were 25 of 29, 10 of 15 and, for three hosts, 6%. No formation energy was checked against a measurement. In r²SCAN+rVV10, and mostly in Mo and W dichalcogenides, a cell about twice as large moved formation energies and levels by 0.02 eV on average (under 1% of the mean energy or gap), though a shallow carrier's can move by 0.2. In that functional VASP repeated 49 formation energies to 0.02 eV on average (0.7% of their mean size), and 99 levels to under 0.01 eV (0.3% of the gap). In 59 cases from across this kind, a search with three times the starts found an HSE06 state that was over 0.1 eV lower (4% of a typical gap) at 10 of 195 charges, by up to 0.85 eV, though at none in a Mo or W dichalcogenide.", "definitions": "A defect counts as named while its guests stay near their sites and no other atom leaves its own by most of a bond. Other defects of the same atoms, such as swaps, weren't searched in full. Charge transition levels are thermodynamic, between the lowest shapes and spins found at each charge, and include the weakly screened energy of charging a sheet in vacuum. Of the band gaps, only the screened hybrid's and G₀W₀'s have that energy too, so a level just beyond another method's edge (a negative depth) can be inside a free sheet's gap. The screened hybrid's depths can be a few tenths of an eV too large, as its gap is mostly wider than G₀W₀'s and lacks spin–orbit coupling. A substrate or a dielectric would narrow the gap, and make donors and acceptors shallower. A carrier spreads over the cell if its mean weight on the outer half of the atoms is over 60% of that on all. A charge that is only such a carrier isn't counted, and a method that doesn't hold a charge has no value for its levels. A defect that is positive at mid-gap acts as a donor, and one that is negative as an acceptor, while a neutral one may still be a deep trap. There two charges are given where a level lies within 0.1 eV, and a neutral defect's spread carrier counts as given up. The screening length is 2π times the in-plane polarisability. One-electron levels are Kohn–Sham eigenvalues above that method's valence band, aligned by the far atoms with no charge correction. They're among the ten bands on either side of the last filled one, less those that spread over the cell. Without spin or spin–orbit coupling each holds two electrons. HSE06's solid reservoirs have r²SCAN+rVV10's cells, which are scaled to its own minimum unless they hold layers, chains or molecules. In a limit that is rich in one of the host's elements, the monolayer sets the other's, and no further compound is considered. A method in which the monolayer is unstable against its elements has no such limits. Heights count from the bent sheet, and nearest atoms are in Å from the defect's middle, with z along the normal. Moments are Hirshfeld's. A small v is a vacancy.", "notes": ["At the charge +2 a relaxation of the main cell gave no result in r²SCAN+rVV10, so a state or a level may be missing.", "At the charge -1, r²SCAN+rVV10 didn't hold a further electron at the defect.", "At the charge -2, r²SCAN+rVV10 didn't hold a further electron at the defect."], "host_values": {"lattice_constants_Å": {"HSE06": [3.285], "r²SCAN+rVV10": [3.297], "rev-vdW-DF2": [3.3]}, "bonds_in_HSE06_Å": {"W–S": [2.43]}, "band_gap_eV": {"HSE06": 1.38, "screened hybrid": 1.91, "r²SCAN+rVV10": 1.02, "rev-vdW-DF2": 1.01, "r²SCAN+rVV10 with spin–orbit coupling": 0.99}, "valence_band_from_the_vacuum_eV": {"HSE06": -5.89, "screened hybrid": -6.17, "r²SCAN+rVV10": -5.69, "rev-vdW-DF2": -5.74, "r²SCAN+rVV10 with spin–orbit coupling": -5.67}, "static_screening_length_in_r²SCAN+rVV10_Å": 41.2, "formation_energy_eV_per_formula_unit": {"HSE06": -2.58, "r²SCAN+rVV10": -2.39, "rev-vdW-DF2": -2.34}}, "formation_energy_when_neutral_eV": {"caution": "Some of these results are doubtful; see the notes after them.", "from bcc K": {"HSE06": -1.14, "r²SCAN+rVV10": -1.43, "rev-vdW-DF2": -1.2}, "notes_on_the_results": {"caution": ["A carrier spreads over the cell, so this value depends on the cell's size. In r²SCAN+rVV10 it moves by +0.35 eV from Γ to the zone's boundary."]}}, "energy_released_as_the_free_neutral_atom_joins_the_sheet_eV": {"HSE06": 1.98, "r²SCAN+rVV10": 2.34, "rev-vdW-DF2": 2.03}, "charge_with_the_Fermi_level_at_mid_gap": {"HSE06": "+1", "screened hybrid": "+1", "r²SCAN+rVV10": "+1", "rev-vdW-DF2": "+1"}, "charges_stable_within_the_gap": {"HSE06": [1, 0], "screened hybrid": [1, 0]}, "charge_transition_levels": [{"transition": "(+1/0)", "caution": "Some of these results are doubtful; see the notes after them.", "from_the_vacuum_eV": {"HSE06": -4.94, "screened hybrid": -4.96, "r²SCAN+rVV10": -5.04, "rev-vdW-DF2": -5.08, "r²SCAN+rVV10 with spin–orbit coupling": -5.04}, "above_the_valence_band_eV": {"HSE06": 0.95, "screened hybrid": 1.2, "r²SCAN+rVV10": 0.65, "rev-vdW-DF2": 0.66, "r²SCAN+rVV10 with spin–orbit coupling": 0.63}, "below_the_conduction_band_eV": {"HSE06": 0.43, "screened hybrid": 0.71, "r²SCAN+rVV10": 0.36, "rev-vdW-DF2": 0.34, "r²SCAN+rVV10 with spin–orbit coupling": 0.36}, "notes_on_the_results": {"caution": ["A carrier spreads over the cell, so this is a shallow, band-like level whose depth is mostly set by the cell's size, above all in the screened hybrid. In r²SCAN+rVV10 it moves by +0.35 eV from Γ to the zone's boundary."]}}], "agreement_of_the_methods": "HSE06, r²SCAN+rVV10 and rev-vdW-DF2 agree on the sign of the formation energy from the elements, and span 0.29 eV, or 20% of the largest. HSE06, screened hybrid, r²SCAN+rVV10 and rev-vdW-DF2 agree on its charge at mid-gap. From the vacuum, the 4 functionals' (+1/0) levels span 0.14 eV, or 10% of HSE06's gap.", "states": [{"charge": 1, "method": "HSE06", "net_spin_μB": 0, "structure": "One K lies 2.63 Å beyond the sheet's outer plane of atoms, in line with a site of W along the normal, with 3 S at 3.25 Å and 1 W at 4.14 Å.", "Bader_charges_e": ["K +0.93"], "one_electron_levels_in_the_gap_eV": {"HSE06": [], "r²SCAN+rVV10 with spin–orbit coupling": []}, "charge_correction_eV": 1.08, "nearest_atoms": ["K 0.00 0.00 4.16", "S 0.00 1.90 1.53", "S -1.65 -0.97 1.54", "S 1.66 -0.97 1.54", "W 0.00 -0.02 0.02"], "next_states_found": [{"higher_by_eV": {"HSE06": 0.02}, "net_spin_μB": 0, "structure": "One K lies 2.65 Å beyond the sheet's outer plane of atoms, in a hollow, with 3 S at 3.27 Å."}]}, {"charge": 0, "method": "HSE06", "net_spin_μB": 1, "structure": "One K lies 2.47 Å beyond the sheet's outer plane of atoms, in line with a site of W along the normal, with 3 S at 3.14 Å and 1 W at 3.99 Å.", "largest_moments_μB": ["W 0.10", "W 0.07", "W 0.07", "W 0.07", "W 0.07", "W 0.07", "W 0.07"], "Bader_charges_e": ["K +0.91"], "electrons_spread_over_the_cell": 1, "one_electron_levels_in_the_gap_eV": {"HSE06": [], "r²SCAN+rVV10 with spin–orbit coupling": []}, "nearest_atoms": ["K 0.00 0.00 3.99", "S 0.00 1.91 1.50", "S 1.66 -0.96 1.50", "S -1.66 -0.96 1.51", "W 0.00 0.00 0.00"], "next_states_found": [{"higher_by_eV": {"HSE06": 0.03}, "net_spin_μB": 1, "structure": "One K lies 2.48 Å beyond the sheet's outer plane of atoms, in a hollow, with 3 S at 3.14 Å."}]}], "lowest_neutral_shapes_of_the_search": [{"method": "r²SCAN+rVV10, roughly, in the small cell", "above_the_lowest_eV": 0.0, "net_spin_μB": 1, "structure": "One K lies 2.40 Å beyond the sheet's outer plane of atoms, in line with a site of W along the normal, with 3 S at 3.09 Å and 1 W at 3.92 Å."}, {"method": "r²SCAN+rVV10, roughly, in the small cell", "above_the_lowest_eV": 0.03, "net_spin_μB": 1, "structure": "One K lies 2.39 Å beyond the sheet's outer plane of atoms, in a hollow, with 3 S at 3.08 Å and 3 W at 4.35 Å."}], "run_times": ["r²SCAN+rVV10 single point in our DFT code (48 atoms): 14 s on 4 vCPUs (AMD EPYC).", "r²SCAN+rVV10 rough relaxations of the search, up to eight in turn, in our DFT code, 13 runs (49 atoms): 23 to 14,754 s each on 4 vCPUs (AMD EPYC 9755).", "relaxations with a learned potential, and not DFT (49 atoms): 4 s on one shared H100.", "r²SCAN+rVV10 single point in our DFT code, 4 runs (108 to 109 atoms): 31 to 192 s each on 16 vCPUs (AMD EPYC, AMD EPYC 9755, Intel Xeon).", "r²SCAN+rVV10 relaxation in our DFT code, 8 runs (109 atoms): 59 to 421 s each on 16 vCPUs (AMD EPYC 9755, Intel Xeon 6975P-C).", "HSE06 single point in our DFT code (108 atoms): 100 s on 16 vCPUs (AMD EPYC).", "HSE06 relaxation in our DFT code, 4 runs (109 atoms): 11 to 26 s each on one H100.", "HSE06 search for a lower electronic state in our DFT code, 4 runs (109 atoms): 39 to 79 s each on one H100.", "r²SCAN+rVV10 search for a lower electronic state in our DFT code, 4 runs (109 atoms): 513 to 1,052 s each on 16 vCPUs (AMD EPYC 9755, Intel Xeon 6975P-C).", "screened hybrid single point in our DFT code (108 atoms): 735 s on 16 vCPUs (AMD EPYC).", "screened hybrid single point with a search for a lower electronic state in our DFT code, 2 runs (109 atoms): 35 to 152 s each on one H100.", "rev-vdW-DF2 single point in our DFT code (108 atoms): 43 s on 16 vCPUs (Intel Xeon).", "rev-vdW-DF2 relaxation with a search for a lower electronic state in our DFT code, 2 runs (109 atoms): 66 to 186 s each on 16 vCPUs (AMD EPYC 9755, Intel Xeon 6975P-C).", "r²SCAN+rVV10 spin–orbit single point in our DFT code (108 atoms): 14 s on one H100.", "r²SCAN+rVV10 spin–orbit single point with a search for a lower electronic state in our DFT code, 2 runs (109 atoms): 16 to 85 s each on one H100."]}